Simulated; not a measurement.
{"series": "on α-cristobalite SiO₂(101) with 4.9 single silanols per nm²: first MMe₃ binds at O–H and loses Me as CH₄; and in this step H₂O replaces the grafted group's Me with OH, releasing CH₄, helped by one H₂O from the gas, which passes the proton on", "what_changes": "the central atom M", "about": "These values are gathered from the members' own records, and the series may have further members that aren't given here. A pair of members is compared in the methods that have both. The methods disagree on it if two put it in opposite orders, each by more than any stated margin, and it's otherwise too close to tell if one is within that margin. Signs are counted likewise. A percentage is null where the mean size is within the margin. Agreement between methods doesn't show that they're right.", "quantities": [{"quantity": "the barrier from the lowest earlier minimum on the surface to the saddle, in eV", "methods_and_checks": ["Plane-wave PAW DFT on slabs in the DFT code, with no zero-point terms. A learned potential proposed the structures, r²SCAN+rVV10 converged them, and any other method is a single point on those. This sort of step missed our check against measurements. Against 4 measured apparent activation energies, of silanes with silica's OH and of water with Al–CH₃, with zero-point terms added, r²SCAN+rVV10 was off by 0.27 eV on average (31% of their mean size), and too low in 2. On the same structures the error was 0.26 eV (30%) in HSE06-D3(BJ), 0.28 eV (33%) in rev-vdW-DF2, 0.48 eV (56%) in RPBE. Of 5 differences over 0.3 eV between those cases, r²SCAN+rVV10 had the right sign in 3, and was off by 0.45 eV (55%) on average. One reference was measured in supercritical CO₂, and one is our slope through two measured rates. No barrier of a metal precursor, or on a nitride, was checked. As a rough test of energies, one molecule's ligand exchanges in r²SCAN+rVV10 released this share of a whole cycle's measured heat, which includes the film's condensation: 72% for Al₂O₃. RPBE has no dispersion term, so can put a state that dispersion binds, as it does a large adsorbed molecule, far too high. The methods' agreement is therefore also counted without it. A value “on a cluster” is a hybrid's on the slab, corrected to the named method on a cluster that is cut from it, and so isn't independent of that hybrid's."], "members": [{"member": "Al", "note": "Its own record lists a doubt.", "r²SCAN+rVV10": 0.62, "CCSD(T) on a cluster": 0.77, "HSE06-D3(BJ)": 0.61, "rev-vdW-DF2": 0.56, "RPBE": 0.35, "ωB97M-V": 0.71}, {"member": "Ga", "r²SCAN+rVV10": 1.19, "CCSD(T) on a cluster": 1.41, "HSE06-D3(BJ)": 1.28, "rev-vdW-DF2": 1.18, "RPBE": 1.19, "ωB97M-V": 1.38}, {"member": "In", "r²SCAN+rVV10": 1.33, "CCSD(T) on a cluster": 1.57, "HSE06-D3(BJ)": 1.42, "rev-vdW-DF2": 1.32, "RPBE": 1.29, "ωB97M-V": 1.51}], "agreement": {"margin": 0.03, "all methods but CCSD(T) on a cluster and RPBE": {"on_each_member's_sign": {"agree": 3, "disagree": 0}, "on_each_pair's_order": {"agree": 3, "disagree": 0}}, "all methods": {"on_each_member's_sign": {"agree": 3, "disagree": 0}, "on_each_pair's_order": {"agree": 3, "disagree": 0}}, "HSE06-D3(BJ) against r²SCAN+rVV10": {"on_each_member's_sign": {"agree": 3, "disagree": 0}, "on_each_pair's_order": {"agree": 3, "disagree": 0}, "mean_difference": 0.0567, "mean_absolute_difference_as_percent_of_the_mean_size": 6.1, "mean_absolute_difference_in_changes_between_members_as_percent_of_their_mean_size": 14.1}, "rev-vdW-DF2 against r²SCAN+rVV10": {"on_each_member's_sign": {"agree": 3, "disagree": 0}, "on_each_pair's_order": {"agree": 3, "disagree": 0}, "mean_difference": -0.0267, "mean_absolute_difference_as_percent_of_the_mean_size": 2.5, "mean_absolute_difference_in_changes_between_members_as_percent_of_their_mean_size": 7.0}, "ωB97M-V against r²SCAN+rVV10": {"on_each_member's_sign": {"agree": 3, "disagree": 0}, "on_each_pair's_order": {"agree": 3, "disagree": 0}, "mean_difference": 0.153, "mean_absolute_difference_as_percent_of_the_mean_size": 14.6, "mean_absolute_difference_in_changes_between_members_as_percent_of_their_mean_size": 14.1}, "CCSD(T) on a cluster against r²SCAN+rVV10": {"on_each_member's_sign": {"agree": 3, "disagree": 0}, "on_each_pair's_order": {"agree": 3, "disagree": 0}, "mean_difference": 0.203, "mean_absolute_difference_as_percent_of_the_mean_size": 19.4, "mean_absolute_difference_in_changes_between_members_as_percent_of_their_mean_size": 12.7}, "RPBE against r²SCAN+rVV10": {"on_each_member's_sign": {"agree": 3, "disagree": 0}, "on_each_pair's_order": {"agree": 3, "disagree": 0}, "mean_difference": -0.103, "mean_absolute_difference_as_percent_of_the_mean_size": 9.9, "mean_absolute_difference_in_changes_between_members_as_percent_of_their_mean_size": 38.0}}}, {"quantity": "the largest rise on the whole way from the reactants to the products, any desorption included, in eV", "methods_and_checks": ["Plane-wave PAW DFT on slabs in the DFT code, with no zero-point terms. A learned potential proposed the structures, r²SCAN+rVV10 converged them, and any other method is a single point on those. This sort of step missed our check against measurements. Against 4 measured apparent activation energies, of silanes with silica's OH and of water with Al–CH₃, with zero-point terms added, r²SCAN+rVV10 was off by 0.27 eV on average (31% of their mean size), and too low in 2. On the same structures the error was 0.26 eV (30%) in HSE06-D3(BJ), 0.28 eV (33%) in rev-vdW-DF2, 0.48 eV (56%) in RPBE. Of 5 differences over 0.3 eV between those cases, r²SCAN+rVV10 had the right sign in 3, and was off by 0.45 eV (55%) on average. One reference was measured in supercritical CO₂, and one is our slope through two measured rates. No barrier of a metal precursor, or on a nitride, was checked. As a rough test of energies, one molecule's ligand exchanges in r²SCAN+rVV10 released this share of a whole cycle's measured heat, which includes the film's condensation: 72% for Al₂O₃. RPBE has no dispersion term, so can put a state that dispersion binds, as it does a large adsorbed molecule, far too high. The methods' agreement is therefore also counted without it. A value “on a cluster” is a hybrid's on the slab, corrected to the named method on a cluster that is cut from it, and so isn't independent of that hybrid's."], "members": [{"member": "Al", "note": "Its own record lists a doubt.", "r²SCAN+rVV10": 0.66, "CCSD(T) on a cluster": 0.77, "HSE06-D3(BJ)": 0.62, "rev-vdW-DF2": 0.57, "RPBE": 0.35, "ωB97M-V": 0.71}, {"member": "Ga", "r²SCAN+rVV10": 1.19, "CCSD(T) on a cluster": 1.41, "HSE06-D3(BJ)": 1.28, "rev-vdW-DF2": 1.18, "RPBE": 1.19, "ωB97M-V": 1.38}, {"member": "In", "r²SCAN+rVV10": 1.33, "CCSD(T) on a cluster": 1.57, "HSE06-D3(BJ)": 1.42, "rev-vdW-DF2": 1.32, "RPBE": 1.29, "ωB97M-V": 1.51}], "agreement": {"margin": 0.03, "all methods but CCSD(T) on a cluster and RPBE": {"on_each_member's_sign": {"agree": 3, "disagree": 0}, "on_each_pair's_order": {"agree": 3, "disagree": 0}}, "all methods": {"on_each_member's_sign": {"agree": 3, "disagree": 0}, "on_each_pair's_order": {"agree": 3, "disagree": 0}}, "HSE06-D3(BJ) against r²SCAN+rVV10": {"on_each_member's_sign": {"agree": 3, "disagree": 0}, "on_each_pair's_order": {"agree": 3, "disagree": 0}, "mean_difference": 0.0467, "mean_absolute_difference_as_percent_of_the_mean_size": 6.9, "mean_absolute_difference_in_changes_between_members_as_percent_of_their_mean_size": 19.4}, "rev-vdW-DF2 against r²SCAN+rVV10": {"on_each_member's_sign": {"agree": 3, "disagree": 0}, "on_each_pair's_order": {"agree": 3, "disagree": 0}, "mean_difference": -0.0367, "mean_absolute_difference_as_percent_of_the_mean_size": 3.5, "mean_absolute_difference_in_changes_between_members_as_percent_of_their_mean_size": 11.9}, "ωB97M-V against r²SCAN+rVV10": {"on_each_member's_sign": {"agree": 3, "disagree": 0}, "on_each_pair's_order": {"agree": 3, "disagree": 0}, "mean_difference": 0.14, "mean_absolute_difference_as_percent_of_the_mean_size": 13.2, "mean_absolute_difference_in_changes_between_members_as_percent_of_their_mean_size": 20.9}, "CCSD(T) on a cluster against r²SCAN+rVV10": {"on_each_member's_sign": {"agree": 3, "disagree": 0}, "on_each_pair's_order": {"agree": 3, "disagree": 0}, "mean_difference": 0.19, "mean_absolute_difference_as_percent_of_the_mean_size": 17.9, "mean_absolute_difference_in_changes_between_members_as_percent_of_their_mean_size": 19.4}, "RPBE against r²SCAN+rVV10": {"on_each_member's_sign": {"agree": 3, "disagree": 0}, "on_each_pair's_order": {"agree": 3, "disagree": 0}, "mean_difference": -0.117, "mean_absolute_difference_as_percent_of_the_mean_size": 11.0, "mean_absolute_difference_in_changes_between_members_as_percent_of_their_mean_size": 46.3}}}, {"quantity": "the saddle's energy from the gas, in eV", "methods_and_checks": ["Plane-wave PAW DFT on slabs in the DFT code, with no zero-point terms. A learned potential proposed the structures, r²SCAN+rVV10 converged them, and any other method is a single point on those. This sort of step missed our check against measurements. Against 4 measured apparent activation energies, of silanes with silica's OH and of water with Al–CH₃, with zero-point terms added, r²SCAN+rVV10 was off by 0.27 eV on average (31% of their mean size), and too low in 2. On the same structures the error was 0.26 eV (30%) in HSE06-D3(BJ), 0.28 eV (33%) in rev-vdW-DF2, 0.48 eV (56%) in RPBE. Of 5 differences over 0.3 eV between those cases, r²SCAN+rVV10 had the right sign in 3, and was off by 0.45 eV (55%) on average. One reference was measured in supercritical CO₂, and one is our slope through two measured rates. No barrier of a metal precursor, or on a nitride, was checked. As a rough test of energies, one molecule's ligand exchanges in r²SCAN+rVV10 released this share of a whole cycle's measured heat, which includes the film's condensation: 72% for Al₂O₃. RPBE has no dispersion term, so can put a state that dispersion binds, as it does a large adsorbed molecule, far too high. The methods' agreement is therefore also counted without it. A value “on a cluster” is a hybrid's on the slab, corrected to the named method on a cluster that is cut from it, and so isn't independent of that hybrid's."], "members": [{"member": "Al", "note": "Its own record lists a doubt.", "r²SCAN+rVV10": -0.91, "CCSD(T) on a cluster": -0.52, "HSE06-D3(BJ)": -0.77, "rev-vdW-DF2": -0.82, "RPBE": -0.22, "ωB97M-V": -0.6}, {"member": "Ga", "r²SCAN+rVV10": -0.41, "CCSD(T) on a cluster": -0.02, "HSE06-D3(BJ)": -0.28, "rev-vdW-DF2": -0.3, "RPBE": 0.3, "ωB97M-V": -0.07}, {"member": "In", "r²SCAN+rVV10": -0.22, "CCSD(T) on a cluster": 0.18, "HSE06-D3(BJ)": -0.08, "rev-vdW-DF2": -0.11, "RPBE": 0.43, "ωB97M-V": 0.11}], "agreement": {"margin": 0.03, "all methods but CCSD(T) on a cluster and RPBE": {"on_each_member's_sign": {"agree": 2, "disagree": 1}, "on_each_pair's_order": {"agree": 3, "disagree": 0}}, "all methods": {"on_each_member's_sign": {"agree": 1, "disagree": 2}, "on_each_pair's_order": {"agree": 3, "disagree": 0}}, "HSE06-D3(BJ) against r²SCAN+rVV10": {"on_each_member's_sign": {"agree": 3, "disagree": 0}, "on_each_pair's_order": {"agree": 3, "disagree": 0}, "mean_difference": 0.137, "mean_absolute_difference_as_percent_of_the_mean_size": 26.6, "mean_absolute_difference_in_changes_between_members_as_percent_of_their_mean_size": 1.4}, "rev-vdW-DF2 against r²SCAN+rVV10": {"on_each_member's_sign": {"agree": 3, "disagree": 0}, "on_each_pair's_order": {"agree": 3, "disagree": 0}, "mean_difference": 0.103, "mean_absolute_difference_as_percent_of_the_mean_size": 20.1, "mean_absolute_difference_in_changes_between_members_as_percent_of_their_mean_size": 2.9}, "ωB97M-V against r²SCAN+rVV10": {"on_each_member's_sign": {"agree": 2, "disagree": 1}, "on_each_pair's_order": {"agree": 3, "disagree": 0}, "mean_difference": 0.327, "mean_absolute_difference_as_percent_of_the_mean_size": 63.6, "mean_absolute_difference_in_changes_between_members_as_percent_of_their_mean_size": 4.3}, "CCSD(T) on a cluster against r²SCAN+rVV10": {"on_each_member's_sign": {"agree": 1, "disagree": 1, "too_close_to_tell": 1}, "on_each_pair's_order": {"agree": 3, "disagree": 0}, "mean_difference": 0.393, "mean_absolute_difference_as_percent_of_the_mean_size": 76.6, "mean_absolute_difference_in_changes_between_members_as_percent_of_their_mean_size": 1.4}, "RPBE against r²SCAN+rVV10": {"on_each_member's_sign": {"agree": 1, "disagree": 2}, "on_each_pair's_order": {"agree": 3, "disagree": 0}, "mean_difference": 0.683, "mean_absolute_difference_as_percent_of_the_mean_size": 133.1, "mean_absolute_difference_in_changes_between_members_as_percent_of_their_mean_size": 8.7}}}, {"quantity": "the adsorption energy, in eV", "methods_and_checks": ["Plane-wave PAW DFT on slabs in the DFT code, with no zero-point terms. A learned potential proposed the structures, r²SCAN+rVV10 converged them, and any other method is a single point on those. This sort of step missed our check against measurements. Against 4 measured apparent activation energies, of silanes with silica's OH and of water with Al–CH₃, with zero-point terms added, r²SCAN+rVV10 was off by 0.27 eV on average (31% of their mean size), and too low in 2. On the same structures the error was 0.26 eV (30%) in HSE06-D3(BJ), 0.28 eV (33%) in rev-vdW-DF2, 0.48 eV (56%) in RPBE. Of 5 differences over 0.3 eV between those cases, r²SCAN+rVV10 had the right sign in 3, and was off by 0.45 eV (55%) on average. One reference was measured in supercritical CO₂, and one is our slope through two measured rates. No barrier of a metal precursor, or on a nitride, was checked. As a rough test of energies, one molecule's ligand exchanges in r²SCAN+rVV10 released this share of a whole cycle's measured heat, which includes the film's condensation: 72% for Al₂O₃. RPBE has no dispersion term, so can put a state that dispersion binds, as it does a large adsorbed molecule, far too high. The methods' agreement is therefore also counted without it. A value “on a cluster” is a hybrid's on the slab, corrected to the named method on a cluster that is cut from it, and so isn't independent of that hybrid's."], "members": [{"member": "Al", "note": "Its own record lists a doubt. In its adsorbed state a bond of the surface's own has already changed.", "r²SCAN+rVV10": -1.53, "CCSD(T) on a cluster": -1.29, "HSE06-D3(BJ)": -1.38, "rev-vdW-DF2": -1.39, "RPBE": -0.57, "ωB97M-V": -1.31}, {"member": "Ga", "note": "In its adsorbed state a bond of the surface's own has already changed.", "r²SCAN+rVV10": -1.6, "CCSD(T) on a cluster": -1.43, "HSE06-D3(BJ)": -1.56, "rev-vdW-DF2": -1.48, "RPBE": -0.89, "ωB97M-V": -1.45}, {"member": "In", "note": "In its adsorbed state a bond of the surface's own has already changed.", "r²SCAN+rVV10": -1.56, "CCSD(T) on a cluster": -1.38, "HSE06-D3(BJ)": -1.5, "rev-vdW-DF2": -1.43, "RPBE": -0.86, "ωB97M-V": -1.4}], "agreement": {"margin": 0.03, "all methods but CCSD(T) on a cluster and RPBE": {"on_each_member's_sign": {"agree": 3, "disagree": 0}, "on_each_pair's_order": {"agree": 2, "disagree": 0, "too_close_to_tell": 1}}, "all methods": {"on_each_member's_sign": {"agree": 3, "disagree": 0}, "on_each_pair's_order": {"agree": 1, "disagree": 0, "too_close_to_tell": 2}}, "HSE06-D3(BJ) against r²SCAN+rVV10": {"on_each_member's_sign": {"agree": 3, "disagree": 0}, "on_each_pair's_order": {"agree": 2, "disagree": 0, "too_close_to_tell": 1}, "mean_difference": 0.0833, "mean_absolute_difference_as_percent_of_the_mean_size": 5.3, "mean_absolute_difference_in_changes_between_members_as_percent_of_their_mean_size": 157.1}, "rev-vdW-DF2 against r²SCAN+rVV10": {"on_each_member's_sign": {"agree": 3, "disagree": 0}, "on_each_pair's_order": {"agree": 2, "disagree": 0, "too_close_to_tell": 1}, "mean_difference": 0.13, "mean_absolute_difference_as_percent_of_the_mean_size": 8.3, "mean_absolute_difference_in_changes_between_members_as_percent_of_their_mean_size": 28.6}, "ωB97M-V against r²SCAN+rVV10": {"on_each_member's_sign": {"agree": 3, "disagree": 0}, "on_each_pair's_order": {"agree": 2, "disagree": 0, "too_close_to_tell": 1}, "mean_difference": 0.177, "mean_absolute_difference_as_percent_of_the_mean_size": 11.3, "mean_absolute_difference_in_changes_between_members_as_percent_of_their_mean_size": 100.0}, "CCSD(T) on a cluster against r²SCAN+rVV10": {"on_each_member's_sign": {"agree": 3, "disagree": 0}, "on_each_pair's_order": {"agree": 2, "disagree": 0, "too_close_to_tell": 1}, "mean_difference": 0.197, "mean_absolute_difference_as_percent_of_the_mean_size": 12.6, "mean_absolute_difference_in_changes_between_members_as_percent_of_their_mean_size": 100.0}, "RPBE against r²SCAN+rVV10": {"on_each_member's_sign": {"agree": 3, "disagree": 0}, "on_each_pair's_order": {"agree": 1, "disagree": 0, "too_close_to_tell": 2}, "mean_difference": 0.79, "mean_absolute_difference_as_percent_of_the_mean_size": 50.5, "mean_absolute_difference_in_changes_between_members_as_percent_of_their_mean_size": 371.4}}}, {"quantity": "the reaction energy, in eV", "methods_and_checks": ["Plane-wave PAW DFT on slabs in the DFT code, with no zero-point terms. A learned potential proposed the structures, r²SCAN+rVV10 converged them, and any other method is a single point on those. This sort of step missed our check against measurements. Against 4 measured apparent activation energies, of silanes with silica's OH and of water with Al–CH₃, with zero-point terms added, r²SCAN+rVV10 was off by 0.27 eV on average (31% of their mean size), and too low in 2. On the same structures the error was 0.26 eV (30%) in HSE06-D3(BJ), 0.28 eV (33%) in rev-vdW-DF2, 0.48 eV (56%) in RPBE. Of 5 differences over 0.3 eV between those cases, r²SCAN+rVV10 had the right sign in 3, and was off by 0.45 eV (55%) on average. One reference was measured in supercritical CO₂, and one is our slope through two measured rates. No barrier of a metal precursor, or on a nitride, was checked. As a rough test of energies, one molecule's ligand exchanges in r²SCAN+rVV10 released this share of a whole cycle's measured heat, which includes the film's condensation: 72% for Al₂O₃. RPBE has no dispersion term, so can put a state that dispersion binds, as it does a large adsorbed molecule, far too high. The methods' agreement is therefore also counted without it. A value “on a cluster” is a hybrid's on the slab, corrected to the named method on a cluster that is cut from it, and so isn't independent of that hybrid's."], "members": [{"member": "Al", "note": "Its own record lists a doubt.", "r²SCAN+rVV10": -1.9, "HSE06-D3(BJ)": -1.78, "rev-vdW-DF2": -1.85, "RPBE": -1.82, "ωB97M-V": -1.82}, {"member": "Ga", "r²SCAN+rVV10": -1.16, "CCSD(T) on a cluster": -1.11, "HSE06-D3(BJ)": -1.08, "rev-vdW-DF2": -1.09, "RPBE": -1.13, "ωB97M-V": -1.07}, {"member": "In", "r²SCAN+rVV10": -0.97, "HSE06-D3(BJ)": -0.87, "rev-vdW-DF2": -0.89, "RPBE": -0.98, "ωB97M-V": -0.87}], "agreement": {"margin": 0.03, "all methods but RPBE and CCSD(T) on a cluster": {"on_each_member's_sign": {"agree": 3, "disagree": 0}, "on_each_pair's_order": {"agree": 3, "disagree": 0}}, "all methods": {"on_each_member's_sign": {"agree": 3, "disagree": 0}, "on_each_pair's_order": {"agree": 3, "disagree": 0}}, "HSE06-D3(BJ) against r²SCAN+rVV10": {"on_each_member's_sign": {"agree": 3, "disagree": 0}, "on_each_pair's_order": {"agree": 3, "disagree": 0}, "mean_difference": 0.1, "mean_absolute_difference_as_percent_of_the_mean_size": 7.4, "mean_absolute_difference_in_changes_between_members_as_percent_of_their_mean_size": 4.3}, "rev-vdW-DF2 against r²SCAN+rVV10": {"on_each_member's_sign": {"agree": 3, "disagree": 0}, "on_each_pair's_order": {"agree": 3, "disagree": 0}, "mean_difference": 0.0667, "mean_absolute_difference_as_percent_of_the_mean_size": 5.0, "mean_absolute_difference_in_changes_between_members_as_percent_of_their_mean_size": 3.2}, "ωB97M-V against r²SCAN+rVV10": {"on_each_member's_sign": {"agree": 3, "disagree": 0}, "on_each_pair's_order": {"agree": 3, "disagree": 0}, "mean_difference": 0.09, "mean_absolute_difference_as_percent_of_the_mean_size": 6.7, "mean_absolute_difference_in_changes_between_members_as_percent_of_their_mean_size": 2.2}, "RPBE against r²SCAN+rVV10": {"on_each_member's_sign": {"agree": 3, "disagree": 0}, "on_each_pair's_order": {"agree": 3, "disagree": 0}, "mean_difference": 0.0333, "mean_absolute_difference_as_percent_of_the_mean_size": 3.0, "mean_absolute_difference_in_changes_between_members_as_percent_of_their_mean_size": 9.7}}}]}